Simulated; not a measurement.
{"material": "amorphous Si₉₂Na₈ oxide", "family": "silicate glasses and oxynitrides", "design": {"base": "Si", "second": "Na", "second_percent": 8, "third": null, "third_percent": 0, "fourth": null, "fourth_percent": 0, "nitrogen": 0}, "nominal_atomic_percent": {"Na": 2.78, "O": 65.28, "Si": 31.94}, "method": "One cell of this glass, which learned potentials quenched from the melt and DFT then relaxed. One cell's values scatter about the glass's. Springs kept the hot anions from pairing. So fast a quench leaves more disorder than a real glass has, and the composition may really crystallise or unmix. VASP then calculated the cells in r²SCAN+rVV10 at one k-point, without spin. A cell counts as relaxed if no force is over 0.15 eV/Å. A learned potential proposes how the ions follow a strain or a field, and directions in which it slides are pinned. That can leave one cell's modulus a fifth too high. The moduli are Voigt's averages, an upper bound. Neighbours are counted within 1.32 times the cation's usual distance to its three nearest anions, and their means are over the cations. The mean bond length averages each kind of bond's median. The formation energy is from the elements' crystals and molecules, whose runs had their own cutoff and k-meshes, with no correction. The electrons' responses are plain r²SCAN's. The spectrum is of independent electrons on a finer mesh, with the empty bands raised by HSE06's shift. Tauc's line is fitted where α is 30,000 to 200,000 per cm, and no gap is given where it ends well below the cells' lowest transitions. The index is at 633 nm, from ε∞ in a finite field, with that spectrum's dispersion.", "check_against_measurements": {"summary": "Against measurements on dense films and bulk glasses of oxides and oxynitrides, this method's mean error, and its root-mean-square error in a change, were: density 1% low and 5% (45 cases); Young's modulus 18% low and 21% (29 cases); index 1% high and 3% (34 cases); dielectric constant κ 3% low and 37% (76 cases); Tauc gap 13% low and 23% (31 cases, and 1 with no value). Over amorphous materials of all sorts, they were 1% high and 2% for 50 bond lengths, and 1% high and 13% for 53 coordination numbers. No formation energy or thermal conductivity was compared.", "properties": {"density": {"bar": "met", "least_change_taken_as_resolved": "12%"}, "Young's modulus": {"bar": "missed, with an error in a change of 21% (23% among films), against a bar of 11% and 64% for predicting no change", "least_change_taken_as_resolved": "26%"}, "refractive index": {"bar": "missed, with an error in a change of 4.1% among films, against a bar of 3.5% and 19% for predicting no change", "least_change_taken_as_resolved": "7%"}, "dielectric constant κ": {"bar": "missed, with an error in a change of 37% (45% among films), against a bar of 15% and 90% for predicting no change", "least_change_taken_as_resolved": "57%"}, "Tauc gap": {"bar": "missed, with an error in a change of 23%, against a bar of 9% and 39% for predicting no change", "least_change_taken_as_resolved": "26%"}, "mean bond length": {"bar": "missed, with an error in a change of 2.7% among films, against a bar of 2% and 22% for predicting no change", "least_change_taken_as_resolved": "4%"}, "mean coordination number": {"bar": "missed, with an error in a change of 13% (15% among films), against a bar of 10% and 69% for predicting no change", "least_change_taken_as_resolved": "17%"}}}, "atoms_in_the_cell": {"Na": 2, "O": 65, "Si": 32}, "density_g_per_cm3": 2.12, "youngs_modulus_gpa": 68.378, "mean_coordination": 3.941, "mean_bond_length_angstrom": 1.655, "formation_energy_ev_per_atom": -2.938, "bulk_modulus_gpa": 50.41, "shear_modulus_gpa": 26.838, "failures": [], "structure_from_the_learned_potential": {"cubic_cell_side_angstrom": 11.587, "positions_angstrom": {"Na": [[5.171, 8.898, 1.015], [7.691, 10.397, 0.961]], "O": [[4.029, 6.768, 3.631], [9.247, 6.674, 9.397], [5.087, 5.051, 11.121], [9.236, 6.848, 2.564], [6.882, 6.265, 3.045], [4.519, 1.93, 8.251], [8.731, 3.624, 6.102], [1.423, 1.745, 5.351], [4.272, 5.084, 5.669], [1.148, 8.538, 4.475], [8.91, 1.797, 10.341], [6.634, 3.06, 10.783], [5.83, 2.819, 6.238], [7.269, 8.161, 1.127], [11.426, 10.621, 5.311], [7.539, 2.604, 8.318], [3.095, 7.453, 5.924], [6.616, 5.23, 6.682], [9.858, 8.427, 5.096], [8.759, 1.067, 6.542], [6.254, 0.292, 6.897], [8.322, 10.684, 8.17], [9.899, 5.747, 5.125], [10.153, 6.411, 0.197], [6.109, 4.119, 4.146], [11.535, 2.289, 10.381], [8.998, 10.398, 10.834], [1.289, 8.872, 7.064], [7.958, 10.298, 5.636], [10.238, 9.03, 8.828], [1.259, 3.145, 3.042], [2.312, 10.781, 5.626], [5.56, 10.844, 0.247], [9.545, 10.556, 3.54], [5.749, 9.839, 9.338], [9.833, 4.268, 10.31], [11.289, 1.022, 3.509], [5.67, 7.358, 5.581], [3.966, 1.104, 5.829], [10.122, 2.701, 8.178], [2.534, 2.276, 10.031], [2.194, 5.52, 2.236], [1.423, 3.7, 0.479], [11.577, 7.678, 2.114], [6.526, 0.652, 9.811], [2.222, 0.824, 7.78], [2.656, 6.207, 10.674], [0.465, 10.23, 2.702], [7.684, 5.488, 11.15], [4.176, 6.854, 1.106], [10.697, 7.024, 7.224], [2.416, 8.287, 2.234], [2.195, 6.47, 8.09], [6.123, 7.486, 8.148], [0.267, 7.018, 9.632], [3.691, 8.63, 8.218], [8.605, 4.158, 3.484], [3.887, 0.02, 9.837], [10.883, 3.314, 4.714], [8.176, 7.279, 6.58], [7.68, 8.693, 3.631], [11.252, 5.047, 2.091], [4.839, 7.63, 10.379], [1.142, 4.472, 9.541], [6.692, 4.115, 1.568]], "Si": [[10.539, 7.43, 8.778], [0.976, 8.694, 2.865], [9.536, 4.199, 4.818], [5.709, 4.302, 5.694], [3.249, 1.243, 9.005], [4.261, 6.647, 5.198], [10.107, 2.759, 9.81], [2.429, 0.732, 6.149], [5.409, 11.147, 10.314], [7.111, 4.676, 3.03], [9.132, 10.049, 9.37], [0.443, 2.311, 4.175], [11.082, 11.036, 3.754], [6.65, 6.846, 6.768], [3.131, 6.82, 2.322], [7.742, 7.526, 2.465], [8.784, 2.523, 7.267], [4.191, 6.384, 11.152], [5.106, 8.421, 8.991], [1.129, 9.669, 5.648], [7.791, 11.383, 6.798], [2.552, 7.871, 7.366], [10.552, 6.487, 1.755], [1.554, 6.028, 9.499], [1.125, 4.335, 1.946], [6.526, 4.443, 11.578], [9.207, 5.701, 10.693], [8.757, 9.481, 4.5], [7.361, 2.0, 9.832], [9.66, 7.084, 5.98], [1.297, 3.181, 10.532], [5.172, 1.503, 6.831]]}}, "structure_relaxed_by_dft": {"cubic_cell_side_angstrom": 11.583, "positions_angstrom": {"Na": [[5.146, 8.907, 1.056], [7.679, 10.387, 0.946]], "O": [[4.035, 6.744, 3.633], [9.244, 6.661, 9.377], [5.077, 5.05, 11.113], [9.222, 6.854, 2.551], [6.875, 6.265, 3.044], [4.513, 1.936, 8.246], [8.723, 3.635, 6.095], [1.424, 1.748, 5.349], [4.27, 5.08, 5.692], [1.132, 8.526, 4.484], [8.906, 1.792, 10.332], [6.635, 3.069, 10.769], [5.836, 2.807, 6.236], [7.24, 8.165, 1.123], [11.412, 10.614, 5.317], [7.536, 2.604, 8.31], [3.107, 7.467, 5.916], [6.61, 5.216, 6.714], [9.86, 8.423, 5.083], [8.752, 1.074, 6.529], [6.252, 0.284, 6.902], [8.334, 10.697, 8.176], [9.907, 5.746, 5.103], [10.148, 6.414, 0.188], [6.111, 4.129, 4.16], [11.531, 2.295, 10.38], [9.018, 10.396, 10.838], [1.289, 8.87, 7.07], [7.962, 10.286, 5.647], [10.23, 9.016, 8.821], [1.256, 3.143, 3.038], [2.305, 10.777, 5.621], [5.555, 10.838, 0.252], [9.535, 10.554, 3.539], [5.753, 9.842, 9.331], [9.824, 4.266, 10.306], [11.282, 1.021, 3.513], [5.685, 7.337, 5.58], [3.965, 1.095, 5.83], [10.12, 2.703, 8.17], [2.537, 2.279, 10.031], [2.185, 5.523, 2.235], [1.422, 3.71, 0.475], [11.574, 7.671, 2.11], [6.515, 0.658, 9.802], [2.219, 0.819, 7.779], [2.653, 6.213, 10.671], [0.461, 10.222, 2.709], [7.677, 5.494, 11.154], [4.172, 6.856, 1.108], [10.709, 7.014, 7.21], [2.419, 8.285, 2.251], [2.207, 6.468, 8.08], [6.137, 7.49, 8.15], [0.272, 7.014, 9.621], [3.7, 8.627, 8.216], [8.599, 4.156, 3.474], [3.887, 0.019, 9.834], [10.879, 3.311, 4.712], [8.187, 7.261, 6.571], [7.67, 8.686, 3.636], [11.24, 5.045, 2.088], [4.84, 7.63, 10.376], [1.149, 4.471, 9.53], [6.679, 4.113, 1.568]], "Si": [[10.54, 7.419, 8.764], [0.97, 8.685, 2.872], [9.534, 4.198, 4.807], [5.709, 4.295, 5.71], [3.247, 1.242, 9.004], [4.267, 6.64, 5.201], [10.102, 2.759, 9.803], [2.425, 0.73, 6.147], [5.41, 11.142, 10.314], [7.104, 4.676, 3.029], [9.141, 10.048, 9.369], [0.443, 2.31, 4.174], [11.073, 11.031, 3.757], [6.662, 6.835, 6.776], [3.132, 6.815, 2.329], [7.726, 7.53, 2.459], [8.781, 2.53, 7.256], [4.189, 6.388, 11.151], [5.115, 8.422, 8.99], [1.121, 9.665, 5.652], [7.792, 11.381, 6.8], [2.558, 7.874, 7.359], [10.542, 6.488, 1.748], [1.56, 6.028, 9.488], [1.119, 4.335, 1.945], [6.519, 4.445, 11.572], [9.198, 5.701, 10.682], [8.751, 9.476, 4.498], [7.358, 1.999, 9.825], [9.672, 7.078, 5.966], [1.297, 3.184, 10.527], [5.171, 1.496, 6.83]]}}, "run_times": ["melt and quench on the learned potential PET-MAD-S 1.6 (with VASP's single points, to correct its pressure), 5 runs (99 to 102 atoms): 5,640 to 6,461 s each on 4 vCPUs (AMD EPYC, Intel Xeon).", "r²SCAN+rVV10 relaxation in VASP, 6 runs (99 to 102 atoms): 532 to 1,196 s each on 16 vCPUs (AMD EPYC, Intel Xeon).", "r²SCAN response to a field in VASP, 4 runs (99 to 102 atoms): 819 to 2,212 s each on 16 vCPUs (AMD EPYC, Intel Xeon).", "r²SCAN response to a field in VASP (again, by damped steps, as the Born charges had missed their sum rule), 2 runs (99 atoms): 817 to 1,059 s each on 16 vCPUs (Intel Xeon).", "r²SCAN+rVV10 force constants in VASP, 4 runs (99 to 102 atoms): 806 to 1,652 s each on 16 vCPUs (AMD EPYC).", "r²SCAN+rVV10 elastic constants in VASP, 6 runs (99 to 102 atoms): 1,448 to 2,539 s each on 16 vCPUs (AMD EPYC, Intel Xeon).", "HSE06 levels in VASP, 4 runs (99 to 102 atoms): 99 to 182 s each on 16 vCPUs (AMD EPYC, Intel Xeon).", "r²SCAN optical spectrum in VASP, 4 runs (99 to 102 atoms): 503 to 611 s each on 16 vCPUs (AMD EPYC).", "melt and quench on the learned potential PET-MAD-S 1.6 (102 atoms): 3,331 s on 4 vCPUs (Intel Xeon)."]}